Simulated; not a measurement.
{"formula": "W5Rh6Pt", "space_group": "Immm", "property": "orbital make-up of the electronic states", "method": {"name": "r²SCAN, with Löwdin's projections of the states", "program": "our DFT code", "known_error": "In our tests on 61 crystals, our DFT code and VASP agreed within 0.05 eV on a centre and 1 point on a share nine times in ten, but another choice of orbitals often changes a share by 10 to 60% of itself, and typically moves a centre by 0.1 eV, or by 0.3 for an early metal's d and 0.7 for a metal's p."}, "notes": ["Our DFT code projects the states on free atoms' orbitals, made orthogonal by Löwdin's method, and our own script averages over energy, so counts and shares are approximate.", "A shell's centre is the mean energy of the middle 80% of its filled states, over all its element's atoms, and its marks are the means around their 10% and 90% points. Its count includes its share of the bonds, so a formally empty shell has one too.", "Energies are from the Fermi level, and states are counted down to −12 eV, or −17 for W 5d. A shell may have gaps between its marks, so its centre is a mean and needn't be a level. Weight in a distant band can pull a mark far out, and the centre too.", "Densities of states are of both spins, and are converged to about 5%, except beside narrow peaks and in dips. Those at the Fermi level are averaged over about 0.1 eV, so beside a steep edge they take in its tail.", "The rest of the states lies in shells that aren't named, such as most elements' outer s, or in no orbital, as between the atoms. Most metals' empty p shells aren't projected on, so their neighbours' counts and shares take in part of that weight.", "These states are calculated without spin–orbit coupling, which would split Pt 5d and W 5d."], "values": {"filled_shells": {"W 5d": {"electrons_per_atom": 4.8, "centre_eV": -3.23, "lower_mark_eV": -5.9, "upper_mark_eV": -0.8}, "Rh 4d": {"electrons_per_atom": 8.2, "centre_eV": -3.39, "lower_mark_eV": -5.7, "upper_mark_eV": -1.2}, "Pt 5d": {"electrons_per_atom": 8.8, "centre_eV": -4.17, "lower_mark_eV": -6.1, "upper_mark_eV": -1.4}}, "states_at_the_fermi_level_per_eV_per_atom": 0.54, "mean_states_per_eV_per_atom_in_ranges_from_the_fermi_level": {"−1.5 to 0 eV": 0.81, "−0.3 to 0 eV": 0.52, "0 to 0.3 eV": 0.64, "0 to 1.5 eV": 0.82}, "shares_at_the_fermi_level_percent": {"W 5d": 44, "Rh 4d": 37, "Pt 5d": 8, "the rest": 11}, "states_at_the_fermi_level_per_eV_per_atom_of_its_element": {"W 5d": 0.56, "Rh 4d": 0.4, "Pt 5d": 0.49}}, "structure": {"cell": {"a": 3.871, "b": 7.785, "c": 11.623}, "sites": [["W", "2a", 0, 0, 0], ["W", "4i", 0, 0, 0.3304], ["W", "4j", 0.5, 0, 0.1655], ["Rh", "4h", 0, 0.2552, 0.5], ["Rh", "8l", 0, 0.2499, 0.1679], ["Pt", "2d", 0.5, 0, 0.5]], "relaxed_in": "r²SCAN", "starting_structure": "a calculated one from the Alexandria database"}, "ground_state": {"method": "r²SCAN", "program": "our DFT code", "energy_above_hull_meV_per_atom": 66, "magnetic_order": "none"}, "notes_on_the_results": {"notes": ["Within 1.5 eV of the Fermi level the density of states, per eV and atom and averaged over about 0.1 eV, is highest (1.23) at the lower end of that range. Within 1.5 eV of the Fermi level it is lowest (0.49) at −0.10 eV."]}, "run_times": {"this_property": ["Our DFT code, r²SCAN single point with density of states (12 atoms, 10×10×10 k-mesh, 19×19×19 k-mesh for the density of states): 87 s on 16 vCPUs (Intel Xeon)."]}}